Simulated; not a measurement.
{"formula": "Tl3Ce2ZrSe6", "space_group": "C2/m", "property": "altermagnetism and spin splitting", "method": {"name": "r²SCAN+rVV10", "program": "dft", "known_error": "Its classing of a given order agreed with a second analysis for all 137 antiferromagnets in our tests, so it is as sure as the calculated order and structure."}, "notes": ["These values belong to the calculated collinear order, which may well not be the real one, and another order would have others.", "The values leave out spin–orbit coupling.", "The remaining notes are on the crystal's structure and ground state.", "r²SCAN leaves the 4f electron of trivalent Ce at the Fermi level, which can make an insulator a metal. A partly filled 4f shell has several states in r²SCAN, and a calculation can end in one that is up to 0.1 eV per atom above the lowest.", "Beside the open 4f shell of trivalent Ce, Eu or Yb, the gap in r²SCAN+rVV10 usually opens at the 4f levels, and was 4 to 8 times too narrow in our tests on five oxides.", "r²SCAN+rVV10 can choose the wrong magnetic order, or give one to a crystal that really has none."], "caution": "The crystal's structure or ground state is in some doubt; see the notes after the results.", "structure": {"cell": {"a": 7.214, "b": 12.584, "c": 8.084, "beta": 107.68}, "sites": [["Tl", "2a", 0, 0, 0], ["Tl", "4g", 0, 0.3272, 0], ["Ce", "4h", 0, 0.1634, 0.5], ["Zr", "2d", 0, 0.5, 0.5], ["Se", "4i", 0.2609, 0, 0.7176], ["Se", "8j", 0.223, 0.3438, 0.7062]], "relaxed_in": "r²SCAN+rVV10", "starting_structure": "a calculated one from the Alexandria database"}, "values": {"is_altermagnet": false, "largest_spin_moment_within_a_sphere_μB": 1.06}, "ground_state": {"method": "r²SCAN+rVV10", "program": "dft", "energy_above_hull_meV_per_atom": 52, "magnetic_order": "antiferromagnetic", "kind_of_order_is_decided_in_this_method": false}, "notes_on_the_results": {"notes": ["In the calculated order, Zr spins are opposed in all of the Zr–Zr pairs at 7.21 Å and in half at 7.25 Å. In the calculated order, Ce spins are opposed in all of the Ce–Ce pairs at 4.11 Å and in half at 4.21 Å. The real crystal's pattern can be another.", "It isn't an altermagnet, since a translation takes one spin's atoms to the other's, which makes the two spins' bands the same at every k-point. None of the orders that were searched is one.", "The remaining notes are on the crystal's structure and ground state.", "The magnetic order is undecided, since the lowest states are too close to rank with confidence.", "The gap depends on the order: in r²SCAN+rVV10 and on the same k-points, another state, with a net moment of 3.0 μB per formula unit, has no gap.", "In its magnetic order, a distortion strains the crystal by up to 1.0% and shifts atoms by up to 0.05 Å, which is averaged out in the structure that is given.", "The ground state's band edges weren't searched for again with spin–orbit coupling, so its gap with that may be too wide."]}}